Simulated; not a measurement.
{"material": "amorphous SiO₂/largely crystalline HfO₂ with an oxide layer of 75% Nd and 25% In", "family": "dipole layers between amorphous silica and largely crystalline hafnia", "design": {"dopant": "In", "codopant": "Nd", "share": 75}, "added_cations_1e14_per_cm2": {"In": 1.81, "Nd": 5.44}, "method": "Learned potentials made this structure. NEP89 quenched the two films, and PET-MAD relaxed them, and then, with every mass set to 25 u, melted the middle of the stack at 5000 K, held it at 3200 K for 4.5 ps, cooled it to 1400 K in 9 ps and then to 100 K, and relaxed it. r²SCAN in our DFT code at 500 eV (PAW, Γ point, dipole correction) then relaxed it for up to 12 steps, towards 0.12 eV/Å. Atoms tagged 0 stayed where the potentials put them, and those tagged 2 moved as one body. The undoped stacks' and crystalline oxides' values were calculated beforehand in our DFT code, with the same PAW files. A threshold shift is the vacuum step of a blank, which is the same stack with a layer of HfO₂, less this stack's. The learned potential is poor for open 4f shells, so it melted La in place of Nd, and only the DFT relaxation tells the two apart. There Nd is trivalent, with its 4f electrons held in the core, so their levels are left out of the gap.", "check_against_measurements": "This method missed its check: for six elements, differences between mean shifts were 0.32 V off, where 0.25 was allowed and predicting no change gives 0.44. That supports a large change's direction, and not its size. The other quantities are unchecked. No measured shift was compared for In. No measured shift was compared for Nd.", "limits": "There is no silicon channel, gate metal or fixed charge, and the layer was put at the interface by hand. The potentials have no explicit long-range electrostatics. PET-MAD's energies favour large dipoles more than r²SCAN's do, so it probably exaggerates differences between layers. The slab's free faces can set its gap. The melt's height is fixed by an assumed volume for each oxide, which the added thickness mostly repeats.", "note": "This is one small glass. Its step scatters from glass to glass by 0.6 to 1.2 V, depending on the layer, so only the mean of many is a prediction. A state's shares are as our DFT code divides it among the atoms, and another division would give other shares.", "caution": "Some of these results are doubtful; see the notes after them.", "zero_of_the_shifts": "The blank only adds HfO₂ to HfO₂, which should shift nothing, yet its vacuum step lies 0.26 ± 0.05 V from that of the stack with no layer, for an unknown cause. So the zero of these shifts is unsure by about that much, and those from the blank were mostly more negative than the measured ones.", "threshold_shift_of_all_cells_V": {"mean": -0.506, "standard_error": 0.07, "cells": 128, "mean_from_the_stack_with_no_layer": -0.242}, "r2SCAN": {"vacuum_step_hafnia_less_silica_eV": -1.075, "slab_gap_eV": 4.049, "highest_filled_state_shares": {"O": 0.95, "Si": 0.0, "Hf": 0.04, "Nd": 0.0, "In": 0.0}, "lowest_empty_state_shares": {"O": 0.5, "Si": 0.02, "Hf": 0.37, "Nd": 0.02, "In": 0.09}, "threshold_shift_V": -0.605, "largest_force_left_eV_per_angstrom": 0.119, "dopants": {"In": {"effective_coordination_number": 4.85, "oxygen_bond_angstrom": 2.12, "share_of_its_oxygens_on_Si": 0.4, "share_of_its_oxygens_on_Hf": 0.6}, "Nd": {"effective_coordination_number": 5.04, "oxygen_bond_angstrom": 2.387, "share_of_its_oxygens_on_Si": 0.79, "share_of_its_oxygens_on_Hf": 0.33}}, "Si_O_Si_bridges": 36, "oxygens_on_one_Si": 24, "O_O_bonds": 0}, "structure_from_the_learned_potentials": {"cell_angstrom": [10.5, 10.5, 29.0], "elements": "O O Si O O Si O Si Si O O O Si O O O O O O O O O O Si O O O O O Si Si O Si Si O O O O Si O O O O Si Si O Si Si Si O O Si Si O Si O O O Si O O O Si O Si O O Si O O O Si O O Hf O O O Hf O Hf O O O O O O Hf O O Hf O O O O O Hf O Hf O Hf O Hf O Hf Hf O Hf Hf Hf O Hf O O Hf O O Hf O Hf O Hf O O O O O O O O Hf Hf O Hf O O O O Hf O Hf O O O O O Nd Nd O O Nd O O In O Nd In O Nd O O Nd O O", "tags": "10111001000001111011110001100110010111100010001010000010110100100001101012122121121112211211112112221122221222212121212211221221111211122221121211111111111111111111", "positions_angstrom": [[6.577, 6.709, 10.752], [4.267, 9.809, 8.674], [3.763, 4.23, 12.626], [6.049, 4.205, 17.41], [1.207, 1.978, 11.817], [1.011, 0.326, 6.627], [6.202, 9.382, 6.754], [6.369, 0.764, 15.197], [4.406, 6.244, 7.096], [1.91, 1.123, 5.526], [3.037, 5.492, 7.486], [6.726, 3.792, 5.066], [10.164, 8.204, 6.514], [0.974, 6.785, 10.209], [6.083, 2.385, 15.317], [10.165, 5.451, 14.744], [8.697, 3.596, 11.27], [7.624, 4.59, 7.484], [2.294, 8.964, 10.272], [2.213, 4.66, 12.83], [1.31, 2.669, 18.636], [3.007, 0.959, 10.122], [8.337, 10.475, 7.744], [10.288, 6.881, 9.056], [7.386, 8.302, 8.793], [1.729, 3.958, 9.179], [7.657, 9.024, 11.374], [5.408, 3.419, 7.348], [9.9, 5.67, 8.05], [2.727, 1.534, 11.651], [5.599, 6.686, 12.047], [10.489, 1.35, 7.332], [3.357, 1.663, 6.052], [1.311, 8.081, 11.287], [8.288, 2.269, 6.413], [0.087, 9.027, 11.76], [1.951, 7.522, 12.684], [7.112, 6.832, 16.009], [7.69, 7.794, 10.303], [9.252, 4.658, 5.562], [2.946, 2.609, 7.333], [0.332, 9.541, 5.901], [4.586, 3.955, 14.002], [2.288, 4.052, 7.662], [7.985, 3.82, 6.094], [8.599, 2.178, 9.048], [7.74, 2.755, 10.283], [4.647, 9.438, 7.133], [2.75, 10.124, 9.24], [0.233, 6.815, 5.879], [1.908, 10.267, 7.851], [6.268, 4.406, 8.337], [8.918, 1.454, 7.651], [4.84, 5.424, 5.73], [9.732, 3.983, 15.324], [10.433, 8.205, 8.128], [4.845, 8.081, 12.181], [6.54, 3.757, 9.763], [7.622, 9.087, 7.408], [9.059, 6.961, 10.122], [4.16, 0.255, 6.28], [5.475, 5.844, 8.304], [7.632, 4.445, 17.784], [4.175, 7.852, 6.886], [10.364, 5.351, 6.518], [8.543, 8.26, 6.355], [1.026, 4.237, 6.66], [7.116, 7.41, 14.483], [4.656, 5.36, 11.871], [4.233, 2.712, 5.136], [8.622, 7.994, 14.223], [5.255, 3.833, 5.751], [7.602, 5.866, 18.595], [6.686, 0.757, 23.874], [9.912, 2.366, 19.448], [6.689, 4.256, 23.883], [1.434, 0.755, 23.874], [0.202, 0.705, 20.252], [2.73, 9.497, 23.505], [3.315, 2.176, 16.444], [5.639, 8.358, 16.717], [9.456, 2.505, 22.114], [4.9, 9.454, 18.404], [9.862, 1.587, 17.602], [5.096, 0.011, 15.943], [9.127, 7.757, 23.926], [6.734, 6.003, 21.922], [4.546, 3.678, 16.026], [6.127, 1.439, 17.87], [6.731, 9.507, 21.916], [2.72, 6.857, 17.171], [5.376, 0.664, 20.361], [8.06, 3.331, 18.935], [1.095, 0.244, 15.243], [6.735, 2.513, 21.92], [3.682, 8.294, 16.168], [1.095, 6.104, 19.738], [1.482, 6.001, 21.922], [2.733, 2.501, 23.508], [6.686, 7.758, 23.875], [6.47, 9.582, 19.755], [0.205, 4.208, 20.273], [7.982, 9.503, 23.5], [4.202, 9.499, 22.114], [0.068, 0.755, 22.4], [7.983, 2.503, 23.504], [4.058, 2.348, 19.099], [7.983, 6.004, 23.507], [2.731, 5.999, 23.509], [0.068, 7.754, 22.401], [3.876, 7.751, 23.932], [6.273, 2.337, 19.614], [3.881, 4.249, 23.934], [1.361, 7.514, 15.635], [5.317, 7.751, 22.404], [5.711, 7.752, 20.307], [4.205, 6.001, 22.121], [1.232, 1.58, 16.683], [1.434, 7.751, 23.877], [0.071, 4.254, 22.404], [2.854, 5.063, 19.56], [4.227, 0.722, 17.79], [9.127, 0.751, 23.925], [9.454, 9.505, 22.108], [7.309, 8.843, 17.995], [3.875, 0.746, 23.927], [1.485, 2.511, 21.921], [2.261, 7.801, 18.945], [0.737, 6.028, 17.792], [7.919, 0.722, 19.627], [5.771, 6.004, 19.398], [5.322, 4.253, 22.408], [5.518, 4.207, 20.265], [2.558, 3.196, 20.014], [2.216, 0.159, 18.083], [4.207, 2.504, 22.12], [1.481, 9.502, 21.918], [9.13, 4.252, 23.928], [5.316, 0.751, 22.402], [0.098, 7.771, 20.296], [1.012, 9.428, 19.336], [1.438, 4.254, 23.882], [10.165, 9.21, 17.918], [9.455, 6.004, 22.118], [3.161, 5.206, 15.965], [6.601, 6.327, 13.343], [9.556, 7.164, 16.647], [2.652, 9.354, 14.393], [4.796, 6.71, 17.809], [3.748, 2.854, 11.753], [0.546, 3.999, 11.018], [0.571, 3.216, 15.751], [6.534, 0.65, 13.545], [8.475, 0.07, 17.619], [6.018, 8.572, 14.662], [5.486, 10.22, 11.635], [1.633, 5.965, 14.301], [7.833, 0.218, 15.663], [9.044, 9.92, 13.122], [8.834, 3.159, 14.282], [6.998, 1.637, 11.172], [6.945, 3.162, 13.177], [8.765, 4.463, 16.63], [3.362, 0.409, 12.642]]}, "structure_after_r2SCAN": {"cell_angstrom": [10.5, 10.5, 29.0], "elements": "O O Si O O Si O Si Si O O O Si O O O O O O O O O O Si O O O O O Si Si O Si Si O O O O Si O O O O Si Si O Si Si Si O O Si Si O Si O O O Si O O O Si O Si O O Si O O O Si O O Hf O O O Hf O Hf O O O O O O Hf O O Hf O O O O O Hf O Hf O Hf O Hf O Hf Hf O Hf Hf Hf O Hf O O Hf O O Hf O Hf O Hf O O O O O O O O Hf Hf O Hf O O O O Hf O Hf O O O O O Nd Nd O O Nd O O In O Nd In O Nd O O Nd O O", "tags": "10111001000001111011110001100110010111100010001010000010110100100001101012122121121112211211112112221122221222212121212211221221111211122221121211111111111111111111", "positions_angstrom": [[6.61, 6.611, 10.575], [4.267, 9.809, 8.674], [3.742, 4.163, 12.439], [6.0, 3.96, 17.122], [1.231, 1.922, 11.773], [1.011, 0.326, 6.627], [6.202, 9.382, 6.754], [6.236, 0.599, 14.912], [4.406, 6.244, 7.096], [1.91, 1.123, 5.526], [3.037, 5.492, 7.486], [6.726, 3.792, 5.066], [10.164, 8.204, 6.514], [0.987, 6.742, 10.171], [5.869, 2.198, 15.052], [10.023, 5.233, 14.29], [8.646, 3.499, 11.278], [7.624, 4.59, 7.484], [2.288, 8.914, 10.207], [2.176, 4.545, 12.579], [1.246, 2.429, 18.218], [3.005, 0.926, 10.08], [8.337, 10.475, 7.744], [10.288, 6.881, 9.056], [7.386, 8.302, 8.793], [1.721, 3.94, 9.17], [7.633, 8.965, 11.368], [5.408, 3.419, 7.348], [9.9, 5.67, 8.05], [2.739, 1.436, 11.62], [5.563, 6.561, 11.805], [10.489, 1.35, 7.332], [3.357, 1.663, 6.052], [1.341, 8.014, 11.228], [8.288, 2.269, 6.413], [0.214, 8.994, 11.847], [2.039, 7.377, 12.558], [7.038, 6.607, 15.686], [7.697, 7.761, 10.281], [9.252, 4.658, 5.562], [2.946, 2.609, 7.333], [0.332, 9.541, 5.901], [4.562, 4.003, 13.843], [2.288, 4.052, 7.662], [7.985, 3.82, 6.094], [8.599, 2.178, 9.048], [7.695, 2.716, 10.251], [4.647, 9.438, 7.133], [2.743, 10.095, 9.22], [0.233, 6.815, 5.879], [1.908, 10.267, 7.851], [6.268, 4.406, 8.337], [8.918, 1.454, 7.651], [4.84, 5.424, 5.73], [9.612, 3.798, 14.96], [10.433, 8.205, 8.128], [4.808, 7.954, 11.897], [6.537, 3.771, 9.759], [7.622, 9.087, 7.408], [9.093, 6.98, 10.14], [4.16, 0.255, 6.28], [5.475, 5.844, 8.304], [7.582, 4.283, 17.422], [4.175, 7.852, 6.886], [10.364, 5.351, 6.518], [8.543, 8.26, 6.355], [1.026, 4.237, 6.66], [7.134, 7.231, 14.185], [4.622, 5.236, 11.608], [4.233, 2.712, 5.136], [8.658, 7.818, 14.06], [5.255, 3.833, 5.751], [7.563, 5.693, 18.244], [6.505, 0.578, 23.365], [9.833, 2.197, 19.012], [6.508, 4.077, 23.375], [1.254, 0.576, 23.366], [0.047, 0.482, 19.762], [2.549, 9.318, 22.997], [3.128, 1.886, 15.912], [5.529, 8.128, 16.294], [9.275, 2.326, 21.606], [4.694, 9.209, 17.938], [9.729, 1.431, 17.169], [4.941, -0.229, 15.524], [8.946, 7.578, 23.418], [6.553, 5.824, 21.414], [4.366, 3.469, 15.794], [6.057, 1.067, 17.436], [6.55, 9.327, 21.408], [2.628, 6.662, 16.821], [5.115, 0.534, 19.836], [7.983, 3.138, 18.546], [0.65, 0.031, 14.77], [6.554, 2.334, 21.412], [3.607, 7.978, 15.659], [0.914, 5.908, 19.272], [1.302, 5.822, 21.414], [2.552, 2.321, 22.999], [6.506, 7.579, 23.367], [6.257, 9.434, 19.269], [0.039, 4.045, 19.78], [7.801, 9.324, 22.992], [4.021, 9.32, 21.606], [-0.112, 0.575, 21.892], [7.802, 2.324, 22.996], [4.0, 2.302, 18.389], [7.802, 5.824, 22.999], [2.55, 5.819, 23.001], [-0.113, 7.574, 21.893], [3.695, 7.572, 23.424], [6.162, 2.166, 19.089], [3.7, 4.07, 23.426], [1.193, 7.364, 15.358], [5.136, 7.572, 21.896], [5.531, 7.594, 19.831], [4.024, 5.822, 21.613], [1.048, 1.365, 16.202], [1.253, 7.571, 23.369], [-0.11, 4.075, 21.896], [2.697, 4.892, 19.025], [4.068, 0.489, 17.313], [8.946, 0.572, 23.417], [9.273, 9.326, 21.6], [7.162, 8.654, 17.598], [3.694, 0.566, 23.419], [1.304, 2.331, 21.412], [2.122, 7.61, 18.554], [0.595, 5.801, 17.355], [7.749, 0.559, 19.257], [5.717, 5.821, 19.003], [5.141, 4.074, 21.9], [5.322, 4.019, 19.799], [2.546, 3.034, 19.5], [2.065, -0.088, 17.561], [4.026, 2.324, 21.612], [1.3, 9.322, 21.41], [8.949, 4.073, 23.419], [5.135, 0.572, 21.894], [-0.102, 7.581, 19.795], [0.854, 9.224, 18.883], [1.257, 4.074, 23.374], [10.013, 9.014, 17.466], [9.274, 5.824, 21.61], [2.95, 4.947, 15.713], [6.579, 6.16, 13.074], [9.431, 6.982, 16.287], [2.408, 9.173, 14.096], [4.708, 6.469, 17.407], [3.822, 2.698, 11.741], [0.479, 3.86, 10.968], [0.489, 3.06, 15.339], [6.458, 0.563, 13.284], [8.346, -0.107, 17.277], [6.086, 8.44, 14.319], [5.472, 10.088, 11.489], [1.519, 5.77, 14.085], [7.727, 0.067, 15.327], [9.056, 9.872, 13.178], [8.636, 2.889, 14.088], [6.864, 1.583, 11.015], [6.745, 3.004, 12.99], [8.734, 4.338, 16.299], [3.333, 0.242, 12.552]]}, "notes_on_the_results": {"known_limit": "Where our DFT code holds a lanthanide's 4f shell in the core, it uses pslibrary's PAW files with an added f projector. That projector was set by agreement with VASP, so a repeat in VASP isn't wholly independent. "}, "run_times": ["melt and quench of 2 cells with the learned potential PET-MAD, 64 runs (164 atoms): 2,383 to 6,488 s each on 4 vCPUs (AMD EPYC, Intel Xeon).", "r²SCAN relaxation in our DFT code, 128 runs (164 atoms): 178 to 1,226 s each on 16 vCPUs (AMD EPYC, Intel Xeon).", "HSE06 single point in our DFT code, 4 runs (164 atoms): 500 to 1,017 s each on 16 vCPUs (AMD EPYC, Intel Xeon)."]}